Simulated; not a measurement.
{"formula": "Y3IrO7", "space_group": "Cmcm", "property": "band gap and magnetic moments under pressure", "method": {"name": "r²SCAN, from cells of slightly less and more volume with the shape and atoms relaxed, at 0 K", "program": "dft", "known_error": "In our tests of r²SCAN on nine mostly stiff crystals without moments, the gap's dE/d ln V was on average 1.0 eV from the measured one and its dE/dP 7 meV per GPa, though a soft crystal's error per GPa can be many times that, and those tests say nothing of a magnet's slopes."}, "notes": ["The slopes leave out spin–orbit coupling, which can change them.", "The remaining notes are on the crystal's structure and ground state.", "The magnetic orders were compared without spin–orbit coupling, which is strong on Ir, and can change which is lowest.", "r²SCAN can choose the wrong magnetic order, or give one to a crystal that really has none."], "caution": "The crystal's structure or ground state is in some doubt; see the notes after the results.", "values": {"gap_slope_with_pressure_meV_per_GPa": null, "gap_slope_with_log_volume_eV": null, "least_direct_gap_slope_with_log_volume_eV": null, "log_moment_slope_with_log_volume": null, "hydrostatic_bulk_modulus_GPa": null}, "structure": {"cell": {"a": 7.414, "b": 10.44, "c": 7.356}, "sites": [["Y", "4a", 0, 0, 0], ["Y", "8g", 0.2339, 0.2663, 0.25], ["Ir", "4b", 0, 0.5, 0], ["O", "4c", 0, 0.1365, 0.25], ["O", "4c", 0, 0.4286, 0.25], ["O", "4c", 0, 0.8685, 0.25], ["O", "16h", 0.1974, 0.3771, 0.5275]], "relaxed_in": "r²SCAN", "starting_structure": "a calculated one from the Alexandria database"}, "ground_state": {"method": "r²SCAN", "program": "dft", "energy_above_hull_meV_per_atom": 0, "band_gap_eV": 0.48, "band_gap_with_spin_orbit_eV": 0.43, "magnetic_order": "antiferromagnetic"}, "notes_on_the_results": {"notes": ["Under pressure the cell's shape doesn't follow smoothly, so the numbers that follow may be far off, and don't count as results. With 2% less and more volume (steps of 0.02 in ln V), and the shape and atoms relaxed, in the same magnetic order, the pressure changes by +6.59 and −3.59 GPa, which is a bulk modulus of 254 GPa. Each 1% of volume changes a by 0.39%, b by 0.32% and c by 0.29%. The r²SCAN gap changes by +98 meV when squeezed and by +49 meV when stretched. Those make no single slope. The squeezed side alone gives a dE/d ln V of −4.91 eV and the stretched side 2.44, and neither counts as a result. The least direct gap changes by +100 meV when squeezed and by +44 meV when stretched. Those make no single slope. The squeezed side alone gives a dE/d ln V of −5.02 eV and the stretched side 2.22, and neither counts as a result. The integral of the spin density's size, which is 0.17 μB per atom, changes by +0.36% when squeezed and by +0.88% when stretched. Those make no single slope, as where the spin state changes. The squeezed side alone gives a d ln m/d ln V of −0.18 and the stretched side 0.44, and neither counts as a result.", "The remaining notes are on the crystal's structure and ground state.", "The crystal's relaxation began in space group C222_1 with 22 atoms in the primitive cell, and ended within 0.03 Å of the higher symmetry of space group Cmcm.", "Learned potentials relaxed some other structures of this formula and put them higher, and DFT didn't calculate them, so one may still be lower.", "In its magnetic order, a distortion strains the crystal by up to 0.6% and shifts atoms by up to 0.04 Å, which is averaged out in the structure that is given.", "Without a U, the gap in r²SCAN of a compound with moments on an open d shell can be several times too narrow.", "By the formula's charges, its Ir has four 5d electrons, and in an octahedron spin–orbit coupling usually leaves such an ion with no moment (J = 0). So the real crystal may well have no moments on Ir, and no order of them. In our tests K₂OsBr₆ and Ba₂YIrO₆ kept their moments even with the coupling, though both are really non-magnetic (Warzanowski et al., doi:10.1103/PhysRevB.108.125120, 2023; and Hammerath et al., arXiv:1707.06027, 2017)."]}, "run_times": {"this_property": ["r²SCAN relaxation in a fixed cell, 9 runs (44 atoms, 75 k-points, spin-polarised): from 56 s (1 step) to 2.4 min (5 steps) on 16 vCPUs (AMD EPYC), summing to 18 min.", "r²SCAN single point with band energies, 3 runs (44 atoms, 75 k-points, bands at 42 k-points, spin-polarised): 61 to 68 s each on 16 vCPUs (AMD EPYC), summing to 3.2 min.", "Together these used 5.7 vCPU-hours."]}}